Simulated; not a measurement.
{"series": "Permittivity and gap: perovskite SrHfO₃ with 1 M for Hf and 1 Nb for Hf in 8 formula units, in the lowest arrangement found, stress-free", "what_changes": "M", "about": "These values are gathered from the members' own records, and the series may have further members that aren't given here. A pair of members is compared in the methods that have both. The methods disagree on it if two put it in opposite orders, each by more than any stated margin, and it's otherwise too close to tell if one is within that margin. Signs are counted likewise. A percentage is null where the mean size is within the margin. Agreement between methods doesn't show that they're right.", "quantities": [{"quantity": "1000 over the mean static permittivity", "methods_and_checks": ["DFT in VASP at 0 K, in small ordered cells, from structures that the learned potential PET-MAD proposed. Each functional has its own relaxations. A ferroelectric cell's permittivity is that of one frozen domain. So a dopant or strain that makes it more polar can lower it here, and yet raise it at room temperature, by bringing the Curie point nearer. No such permittivity has a check against measurements. Of the checks against measurements that bear on such cells, r²SCAN+rVV10 passed 2 and missed 1, as the members' records say. It missed the check of changes with doping and alloying. A doped cell is one arrangement in one shape of cell, either of which can decide the sign of a change."], "members": [{"member": "Al", "note": "As the cell repeats, its added Nb and Al atoms form endless rows of sites under 4 Å apart.", "r²SCAN+rVV10": 28.0, "PBEsol": 24.0, "LDA": 25.7}, {"member": "Ga", "note": "As the cell repeats, its added Nb and Ga atoms form endless rows of sites under 4 Å apart.", "r²SCAN+rVV10": 29.8, "PBEsol": 27.9, "LDA": 30.8}, {"member": "In", "note": "As the cell repeats, its added Nb and In atoms form endless rows of sites under 4 Å apart.", "r²SCAN+rVV10": 31.3, "PBEsol": 28.4, "LDA": 32.1}, {"member": "Sc", "note": "As the cell repeats, its added Nb and Sc atoms form endless rows of sites under 4 Å apart.", "r²SCAN+rVV10": 30.5, "PBEsol": 27.9, "LDA": 31.2}, {"member": "Y", "note": "As the cell repeats, its added Nb and Y atoms form endless rows of sites under 4 Å apart.", "r²SCAN+rVV10": 25.7, "PBEsol": 23.0, "LDA": 27.4}], "agreement": {"margin": 0.4, "all methods": {"on_each_member's_sign": {"agree": 5, "disagree": 0}, "on_each_pair's_order": {"agree": 8, "disagree": 1, "too_close_to_tell": 1}}, "PBEsol against r²SCAN+rVV10": {"on_each_member's_sign": {"agree": 5, "disagree": 0}, "on_each_pair's_order": {"agree": 9, "disagree": 0, "too_close_to_tell": 1}, "mean_difference": -2.82, "mean_absolute_difference_as_percent_of_the_mean_size": 9.7, "mean_absolute_difference_in_changes_between_members_as_percent_of_their_mean_size": 32.8}, "LDA against r²SCAN+rVV10": {"on_each_member's_sign": {"agree": 5, "disagree": 0}, "on_each_pair's_order": {"agree": 8, "disagree": 1, "too_close_to_tell": 1}, "mean_difference": 0.38, "mean_absolute_difference_as_percent_of_the_mean_size": 4.5, "mean_absolute_difference_in_changes_between_members_as_percent_of_their_mean_size": 60.6}}}, {"quantity": "the permittivity between fields of ±1 MV/cm along the most polarisable axis", "methods_and_checks": ["DFT in VASP at 0 K, in small ordered cells, from structures that the learned potential PET-MAD proposed. Each functional has its own relaxations. For such cells it has no check against measurements. A doped cell is one arrangement in one shape of cell, either of which can decide the sign of a change."], "members": [{"member": "Al", "note": "As the cell repeats, its added Nb and Al atoms form endless rows of sites under 4 Å apart.", "r²SCAN+rVV10": 37.9, "PBEsol": 42.8, "LDA": 39.2}, {"member": "Ga", "note": "As the cell repeats, its added Nb and Ga atoms form endless rows of sites under 4 Å apart.", "r²SCAN+rVV10": 34.4, "PBEsol": 37.5, "LDA": 33.8}, {"member": "In", "note": "As the cell repeats, its added Nb and In atoms form endless rows of sites under 4 Å apart.", "r²SCAN+rVV10": 34.6, "PBEsol": 38.9, "LDA": 34.3}, {"member": "Sc", "note": "As the cell repeats, its added Nb and Sc atoms form endless rows of sites under 4 Å apart.", "r²SCAN+rVV10": 34.3, "PBEsol": 37.1, "LDA": 32.8}, {"member": "Y", "note": "As the cell repeats, its added Nb and Y atoms form endless rows of sites under 4 Å apart.", "r²SCAN+rVV10": 44.2, "PBEsol": 49.7, "LDA": 41.7}], "agreement": {"margin": 1.3, "all methods": {"on_each_member's_sign": {"agree": 5, "disagree": 0}, "on_each_pair's_order": {"agree": 7, "disagree": 0, "too_close_to_tell": 3}}, "PBEsol against r²SCAN+rVV10": {"on_each_member's_sign": {"agree": 5, "disagree": 0}, "on_each_pair's_order": {"agree": 7, "disagree": 0, "too_close_to_tell": 3}, "mean_difference": 4.12, "mean_absolute_difference_as_percent_of_the_mean_size": 11.1, "mean_absolute_difference_in_changes_between_members_as_percent_of_their_mean_size": 30.9}, "LDA against r²SCAN+rVV10": {"on_each_member's_sign": {"agree": 5, "disagree": 0}, "on_each_pair's_order": {"agree": 7, "disagree": 0, "too_close_to_tell": 3}, "mean_difference": -0.72, "mean_absolute_difference_as_percent_of_the_mean_size": 3.3, "mean_absolute_difference_in_changes_between_members_as_percent_of_their_mean_size": 37.8}}}, {"quantity": "the gap, in eV", "methods_and_checks": ["DFT in VASP at 0 K, in small ordered cells, from structures that the learned potential PET-MAD proposed. Each functional has its own relaxations, but for the hybrids and any G₀W₀, which are on the r²SCAN+rVV10 structures. Of the checks against measurements that bear on such cells, HSE06 passed 1 and missed none, as the members' records say. A doped cell is one arrangement in one shape of cell, either of which can decide the sign of a change."], "members": [{"member": "Al", "note": "As the cell repeats, its added Nb and Al atoms form endless rows of sites under 4 Å apart.", "r²SCAN+rVV10": 3.38, "PBEsol": 2.99, "LDA": 3.02, "HSE06": 4.44, "dielectric-dependent hybrid": 4.94}, {"member": "Ga", "note": "As the cell repeats, its added Nb and Ga atoms form endless rows of sites under 4 Å apart.", "r²SCAN+rVV10": 3.48, "PBEsol": 3.1, "LDA": 3.13, "HSE06": 4.55, "dielectric-dependent hybrid": 5.03}, {"member": "In", "note": "As the cell repeats, its added Nb and In atoms form endless rows of sites under 4 Å apart.", "r²SCAN+rVV10": 3.29, "PBEsol": 2.89, "LDA": 2.85, "HSE06": 4.33, "dielectric-dependent hybrid": 4.82}, {"member": "Sc", "note": "As the cell repeats, its added Nb and Sc atoms form endless rows of sites under 4 Å apart.", "r²SCAN+rVV10": 3.51, "PBEsol": 3.07, "LDA": 3.05, "HSE06": 4.6, "dielectric-dependent hybrid": 5.07}, {"member": "Y", "note": "As the cell repeats, its added Nb and Y atoms form endless rows of sites under 4 Å apart.", "r²SCAN+rVV10": 3.36, "PBEsol": 2.91, "LDA": 2.88, "HSE06": 4.46, "dielectric-dependent hybrid": 4.95}], "agreement": {"margin": 0.02, "all methods": {"on_each_member's_sign": {"agree": 5, "disagree": 0}, "on_each_pair's_order": {"agree": 7, "disagree": 1, "too_close_to_tell": 2}}, "PBEsol against r²SCAN+rVV10": {"on_each_member's_sign": {"agree": 5, "disagree": 0}, "on_each_pair's_order": {"agree": 7, "disagree": 1, "too_close_to_tell": 2}, "mean_difference": -0.412, "mean_absolute_difference_as_percent_of_the_mean_size": 12.1, "mean_absolute_difference_in_changes_between_members_as_percent_of_their_mean_size": 33.9}, "LDA against r²SCAN+rVV10": {"on_each_member's_sign": {"agree": 5, "disagree": 0}, "on_each_pair's_order": {"agree": 8, "disagree": 1, "too_close_to_tell": 1}, "mean_difference": -0.418, "mean_absolute_difference_as_percent_of_the_mean_size": 12.3, "mean_absolute_difference_in_changes_between_members_as_percent_of_their_mean_size": 64.3}, "HSE06 against r²SCAN+rVV10": {"on_each_member's_sign": {"agree": 5, "disagree": 0}, "on_each_pair's_order": {"agree": 9, "disagree": 0, "too_close_to_tell": 1}, "mean_difference": 1.07, "mean_absolute_difference_as_percent_of_the_mean_size": 31.5, "mean_absolute_difference_in_changes_between_members_as_percent_of_their_mean_size": 26.8}, "dielectric-dependent hybrid against r²SCAN+rVV10": {"on_each_member's_sign": {"agree": 5, "disagree": 0}, "on_each_pair's_order": {"agree": 9, "disagree": 0, "too_close_to_tell": 1}, "mean_difference": 1.56, "mean_absolute_difference_as_percent_of_the_mean_size": 45.8, "mean_absolute_difference_in_changes_between_members_as_percent_of_their_mean_size": 23.2}}}]}